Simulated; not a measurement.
{"capacitor": "A film of wurtzite Al₀.₈₆Sc₀.₁₄N (0001), 8 cation planes thick, at the polar bulk's lattice, between Ni(111) electrodes", "model": "It's a periodic stack at 0 K, which starts as one domain with abrupt, coherent interfaces, though the search may move their outermost anions. One slab of the electrode joins the film's top to the next image's bottom, which shorts the capacitor. The cell's area is 60.9 Å², each plane has 7 of the film's cations, and the electrodes are strained onto it. The alloy is one ordered arrangement, with the same composition in every layer, and its rarer cations in zigzag chains of neighbours across the film, so its gap can differ from a random alloy's. Unless a change is named, the film starts stoichiometric, in whole bilayers. Polarisation is counted from the flat, layered form's, so it points to the metal-polar face.", "method": "Plane-wave PAW DFT in VASP 6.6.1 at 520 eV, with 4 irreducible k-points, Gaussian smearing of 0.15 eV and collinear spin. For each face the learned potential PET-MAD proposed structures, from a basin-hopping search of the registry and the outermost atoms' places, at one orientation of the electrode. Where it found several low ones, they were ranked by three DFT steps each, in a film of 6 cation planes whose middle was held as in the bulk. The whole stack's atoms and its third cell vector were then relaxed in r²SCAN+rVV10, with PET-MAD proposing the steps. Every other method is a single point on that structure. A barrier is the distance from the Fermi level to the film's band edge, extrapolated to its outermost cations along the straight line of the electrostatic potential at its middle's atoms, whose slope is the field. In a polar (001) fluorite that line is fitted with a tail from each face, which falls to 31% a plane, so its field is the one that the middle would have without the faces' distortions. r²SCAN+rVV10's edges are those of a crystal that repeats the film's middle, on a Γ-centred mesh and without spin–orbit coupling. Each other method's edges are those, moved by its difference from r²SCAN+rVV10 in the bulk. r²SCAN+rVV10, PBEsol, LDA and RPBE, whose gaps are too small, are each self-consistent in the whole stack. The values with HSE06's edges keep r²SCAN+rVV10's potential and Fermi level in the stack. The polarisation is the Berry phase of the crystal that repeats the middle, and the displacement field adds the electrons' response to the film's field, by PBEsol's optical permittivity. A layer's offset is null where it lacks a fifth or more of the bulk's anions. A contact is a pair within 1.2 times the sum of its covalent radii, and isn't a bond where anions lie between two metals.", "known_errors": "These ideal interfaces miss our marks against measured ones, which are rough, oxidised and full of defects. Our 52 barriers with HSE06's edges are a mean of 0.6 eV (28%) off, counting three that we couldn't calculate as wholly wrong, and their changes between electrodes 0.47 eV (94%), with 71% of signs right. In GaN the Fermi level always came out too near the valence band, by up to 1.2 eV. In our own tests, HSE06 in the whole stack differed from its edges alone by a mean of 0.15 eV, and by up to 0.7 (25%). An electrode twice as thick moved two stacks' barriers by up to 0.07 eV (3%), and Quantum ESPRESSO matched VASP's PBEsol barriers to a mean of 0.01 eV (under 1%). The barriers' changes on switching also miss our mark. Eight are a mean of 0.7 eV (130%) from measured ones, which is worse than guessing no change. SrRuO₃'s screening length on BaTiO₃ is 2.1 and 3.4 times two measured ones. An electrode twice as thick moved two stacks' changes by 0.05 eV (14 and 10%). Faces of nearly the same energy can have very different barriers, and the search can miss a lower one. Between HfO₂, Hf₀.₅Zr₀.₅O₂ and ZrO₂ on one electrode, beyond the usual shift between those films, 30% of the barriers differed by over 0.25 eV (14% of their mean), and the worst by 2.5 eV, which can reverse the change on switching. So such a difference may come from the face that was found, and not from the film or electrode.", "numerical_checks": "The relaxation took 9 DFT points, and left a largest force of 0.015 eV/Å. A finer k-mesh moves PBEsol's barriers by up to 0.003 eV (0.1% of its gap), and the voltage across the film from 0.251 to 0.246 V (by 2%).", "the_film's_bulk": {"lattice": "stress-free", "atoms_in_its_cell": 28, "that_cell's_r²SCAN+rVV10_edges_A": [8.374, 8.395, 4.972], "angles_deg": [90.0, 90.0, 120.0], "gaps_eV": {"r²SCAN+rVV10": 3.91, "PBEsol": 3.4, "LDA": 3.35, "RPBE": 3.53, "TASK": 4.55, "HSE06": 4.85}, "the_polar_phase's_r²SCAN+rVV10_polarisation_across_the_film_uC_per_cm2": 123.4, "its_PBEsol_optical_permittivity": 5.12}, "the_electrodes": {"crystal": "fcc Ni", "face": "Ni(111)", "r²SCAN+rVV10_bulk_a_b_c_A": [3.469, 3.469, 3.469], "principal_strains_to_fit_the_film_percent": [-1.2, -1.5], "atomic_planes": 5, "atoms_in_its_first_plane": {"Ni": 12}}, "on_switching": {"about": "The downward state is the upward one inverted. Each polarity has its own lowest interfaces, so these include any change in their bonding or registry, which a real electrode may not follow. The effective screening length is ε₀ times the barrier's change over the displacement field's, and is negative where that bonding outweighs the imperfect screening.", "either_electrode": {"electron_barrier_with_the_polarisation_pointing_away_less_towards_it_eV": {"r²SCAN+rVV10": -0.25, "PBEsol": -0.25, "LDA": -0.23, "RPBE": -0.26, "the_methods_agree_in_sign": "yes", "PBEsol_on_a_finer_k-mesh": -0.25}, "r²SCAN+rVV10_effective_screening_length_A": -0.009}}, "polarised_upwards": {"outcome": "It stays polar, with 101% of the bulk's polarisation across its middle.", "between_the_outermost_cation_planes_A": 17.46, "barriers_at_the_bottom_and_top_eV": {"HSE06's edges on r²SCAN+rVV10's line-up": {"for_electrons": [2.35, 2.6], "for_holes": [2.5, 2.25]}, "r²SCAN+rVV10": {"for_electrons": [2.03, 2.28], "for_holes": [1.89, 1.64]}, "PBEsol": {"for_electrons": [1.73, 1.98], "for_holes": [1.68, 1.43]}, "LDA": {"for_electrons": [1.7, 1.93], "for_holes": [1.66, 1.43]}, "RPBE": {"for_electrons": [1.81, 2.07], "for_holes": [1.73, 1.47]}, "PBEsol_on_a_finer_k-mesh": {"for_electrons": [1.73, 1.98], "for_holes": [1.68, 1.43]}}, "upward_field_in_the_film_MV_per_cm": {"r²SCAN+rVV10": 1.4, "PBEsol": 1.4, "LDA": 1.3, "RPBE": 1.5}, "r²SCAN+rVV10_in_the_middle": {"upward_polarisation_of_its_structure_at_no_field_uC_per_cm2": 124.0, "upward_displacement_field_uC_per_cm2": 124.7, "strain_across_the_film_percent": 0.1}, "r²SCAN+rVV10_cation_planes_from_the_bottom": {"height_A": [0.0, 2.48, 4.97, 7.46, 9.95, 12.44, 14.92, 17.46], "cations'_offset_above_their_layer's_anions_A": [0.55, 0.56, 0.56, 0.56, 0.56, 0.56, 0.56, 0.61], "that_offset_in_the_bulk_A": [0.56, 0.56, 0.56, 0.56, 0.56, 0.56, 0.56, 0.56], "states_at_the_Fermi_level_per_eV_and_cation": [0.01, 0.0017, 0.00015, 3.4e-05, 0.0001, 0.00056, 0.0057, 0.018], "cations'_mean_Bader_charge_e": [2.31, 2.32, 2.32, 2.32, 2.32, 2.32, 2.32, 2.23]}, "r²SCAN+rVV10_interfaces": {"bottom": {"outermost_cations_to_the_electrode's_first_plane_A": 2.42, "that_plane's_buckling_A": 0.32, "outermost_non-metals'_heights_beyond_those_cations_A": {"N": [0.2, 0.46, 0.47, 0.53, 0.62, 0.77, 0.8]}, "contacts_from_the_film_to_the_electrode": [{"pair": "N–Ni", "per_nm2": 19.7, "shortest_and_mean_A": [1.96, 2.11]}, {"pair": "Al–Ni", "per_nm2": 18.1, "shortest_and_mean_A": [2.56, 2.72]}, {"pair": "Sc–Ni", "per_nm2": 6.6, "shortest_and_mean_A": [2.6, 2.91]}], "Bader_charge_of_the_electrode's_nearer_half_e_per_nm2": 2.72, "outermost_non-metals'_mean_Bader_charges_e": {"N": -2.02}, "mean_moment_in_the_electrode's_first_plane_muB": 0.76, "search": "PET-MAD relaxed 192 structures, and DFT tried 4. In J/m² over the chosen one they had 0.00, 0.05, 0.76, 0.82 in r²SCAN+rVV10, roughly, and 0.00, 0.07, 0.59, 0.60 on PET-MAD."}, "top": {"outermost_cations_to_the_electrode's_first_plane_A": 2.31, "that_plane's_buckling_A": 0.3, "outermost_non-metals'_heights_beyond_those_cations_A": {"N": [-0.63, -0.63, -0.62, -0.62, -0.62, -0.6, -0.55]}, "contacts_from_the_film_to_the_electrode": [{"pair": "Sc–Ni", "per_nm2": 11.5, "shortest_and_mean_A": [2.46, 3.19]}, {"pair": "Al–Ni", "per_nm2": 29.6, "shortest_and_mean_A": [2.5, 2.72]}], "Bader_charge_of_the_electrode's_nearer_half_e_per_nm2": -5.37, "outermost_non-metals'_mean_Bader_charges_e": {"N": -2.29}, "mean_moment_in_the_electrode's_first_plane_muB": 0.54, "search": "PET-MAD relaxed 192 structures, and DFT tried 4. In J/m² over the chosen one they had 0.00, 0.00, 0.39, 0.78 in r²SCAN+rVV10, roughly, and 0.00, 0.01, 0.53, 0.61 on PET-MAD."}}, "r²SCAN+rVV10_structure": {"formula": "N56Sc8Al48Ni60", "cell_A": [[8.374, 0.0, 0.0], [-4.201, 7.268, 0.0], [1.128, -2.514, 30.283]], "only_these_atoms_are_printed": "those from 0.7 Å inside the outermost cations' planes to 3.7 Å outside", "atoms_x_y_z_A": "Ni 2.33 5.12 -2.54; Ni 4.36 3.87 -2.52; Ni 4.37 6.23 -2.49; Ni 6.50 0.29 -2.46; Ni 2.20 2.68 -2.45; Ni 0.15 1.43 -2.45; Ni 6.48 2.64 -2.43; Ni 0.25 3.90 -2.43; Ni 4.32 1.53 -2.38; Ni 0.24 6.35 -2.35; Ni -1.86 5.03 -2.35; Ni 2.23 0.23 -2.22; N 3.64 5.24 -0.80; N 7.16 1.44 -0.77; N 1.27 3.34 -0.62; N 4.30 2.33 -0.53; N -1.69 4.46 -0.47; N 0.75 6.46 -0.46; N 2.04 0.28 -0.20; Sc 4.21 7.16 -0.07; Al -0.52 3.05 -0.02; Al 1.88 5.04 -0.02; Al 5.44 0.95 0.00; Al 4.92 4.03 0.00; Al 2.53 2.04 0.04; Al -1.01 6.11 0.08; N -0.96 6.02 16.83; N 2.55 2.14 16.83; N 4.95 4.07 16.84; N -0.48 2.98 16.85; N 5.46 0.96 16.85; N 1.91 5.08 16.86; N 4.15 7.13 16.91; Al 1.29 3.39 17.45; Al 0.76 6.48 17.45; Al 3.69 5.38 17.45; Al -1.64 4.37 17.46; Al 4.32 2.38 17.46; Al 7.24 1.29 17.47; Sc 1.94 0.25 17.51; Ni 1.99 5.01 19.67; Ni 4.09 3.80 19.72; Ni -0.11 3.81 19.73; Ni 6.18 2.59 19.73; Ni 6.19 0.17 19.75; Ni 1.99 2.58 19.76; Ni 4.10 6.23 19.78; Ni 4.09 1.36 19.78; Ni -0.12 6.23 19.79; Ni -0.08 1.38 19.79; Ni -2.20 5.03 19.81; Ni 2.01 0.17 19.96"}}, "run_times": ["r²SCAN+rVV10 relaxation of the film's bulk crystal in VASP (28 atoms): 7,406 s on 32 vCPUs (AMD EPYC).", "r²SCAN+rVV10, PBEsol, LDA, RPBE, TASK band edges of the film's bulk crystal in VASP (28 atoms): 233 s on 32 vCPUs (AMD EPYC).", "HSE06 band edges of the film's bulk crystal in VASP (28 atoms): 884 s on 32 vCPUs (AMD EPYC).", "r²SCAN+rVV10 Berry phases and PBEsol optical permittivity of the film's bulk crystal in VASP (28 atoms): 1,209 s on 32 vCPUs (AMD EPYC).", "r²SCAN+rVV10 relaxation of an electrode's bulk crystal in VASP (4 atoms): 412 s on 16 vCPUs (AMD EPYC).", "search for an interface's structure with the learned potential PET-MAD, 2 runs (116 atoms): 540 to 671 s each on 32 vCPUs (AMD EPYC, Intel Xeon).", "first relaxation of a capacitor with the learned potential PET-MAD, 8 runs (144 to 172 atoms): 14 to 29 s each on 8 vCPUs (AMD EPYC, Intel Xeon).", "r²SCAN+rVV10 relaxation of a capacitor in VASP, with steps from PET-MAD, 9 runs (144 to 172 atoms): 4,744 to 17,223 s each on 32 vCPUs (AMD EPYC, Intel Xeon).", "r²SCAN+rVV10 single point of a capacitor in VASP, with Bader charges by critic2 (172 atoms): 4,923 s on 32 vCPUs (AMD EPYC).", "PBEsol, LDA, RPBE single points of a capacitor in VASP (172 atoms): 5,735 s on 32 vCPUs (Intel Xeon).", "PBEsol single point of a capacitor in VASP (172 atoms): 3,336 s on 32 vCPUs (AMD EPYC).", "single points of a capacitor in VASP, with no result: 5,177 s on 32 vCPUs (Intel Xeon).", "r²SCAN+rVV10 band edges and Berry phase of a crystal that repeats the film's middle in VASP (28 atoms): 136 s on 32 vCPUs (Intel Xeon)."]}